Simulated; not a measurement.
{"formula": "Rb2BaFeO4", "space_group": "I-4", "property": "effective masses", "method": {"name": "r²SCAN+U without spin–orbit coupling or phonons, as the bare bands' conductivity masses, averaged over each edge's carriers at 300 K", "program": "The DFT code and BoltzTraP2 26.3.1"}, "notes": ["A carrier's mass is the harmonic mean over directions.", "The distance to the next band is the least at one k-point, among the states within 0.1 eV of the edge.", "The masses are averaged over magnetic domains.", "The moments are held in their order, which a real crystal may have lost at 300 K. Another order, even of nearly the same energy, can halve or double a heavy mass.", "These masses can depend strongly on the U, and with the same U two codes differed by a quarter in one of our tests. Real carriers in such a crystal may hop as small polarons, which are left out.", "The remaining notes are on the crystal's structure and ground state.", "In our tests on oxides, the gap in r²SCAN with a U missed measured ones by 0.5 eV on average, and was about as often too wide as too narrow.", "r²SCAN+U can choose the wrong magnetic order, or give one to a crystal that really has none."], "caution": "Some of these results are doubtful; see the notes after them.", "values": {"electron_mass_mₑ": 5.2, "electron_masses_by_direction_mₑ": {"in the ab plane": 4.0, "along c": 13}, "electron_density_of_states_mass_mₑ": 6.3, "effective_density_of_conduction_states_at_300_K_per_cm3": 4e+20, "distance_to_the_next_conduction_band_of_its_spin_eV": 0.88, "hole_mass_mₑ": 13, "hole_masses_by_direction_mₑ": {"in the ab plane": 13, "along c": 13}, "hole_density_of_states_mass_mₑ": 13, "effective_density_of_valence_states_at_300_K_per_cm3": 1.2e+21, "distance_to_the_next_valence_band_of_its_spin_eV": 0.01}, "structure": {"cell": {"a": 6.383, "c": 7.731}, "sites": [["Rb", "2a", 0, 0, 0], ["Rb", "2c", 0, 0.5, 0.25], ["Ba", "2b", 0, 0, 0.5], ["Fe", "2d", 0, 0.5, 0.75], ["O", "8g", 0.17, 0.3005, 0.6629]], "relaxed_in": "r²SCAN+U (U = 2.5 eV on Fe)", "starting_structure": "a calculated one from the Alexandria database"}, "ground_state": {"method": "r²SCAN+U", "program": "dft", "energy_above_hull_meV_per_atom": 68, "magnetic_order": "antiferromagnetic"}, "notes_on_the_results": {"notes": ["The gap of these bands, 1.68 eV, is well under HSE06's, 2.90, but HSE06 can overstate the gaps of such compounds, so either may be the nearer.", "The magnetic cell is twice as large as the crystal's primitive cell. That folds the bands, so the next band can be the same one, brought from another wavevector."], "on_the_method": {"known_error": "We have no test on magnets or on bands as narrow as its electrons' and holes', whose masses depend strongly on the functional and the U, and whose real carriers often hop as small polarons."}}, "run_times": {"this_property": ["r²SCAN+U single point with band energies, 5 runs (16 atoms, 128 k-points, spin-polarised): from 49 s (bands at 86 k-points) to 2.7 min (bands at 320 k-points) on 16 vCPUs (Intel Xeon), summing to 9.4 min.", "BoltzTraP2, band interpolation and Boltzmann transport (16 atoms, 12 bands, 343 irreducible k-points): 4 s on 4 vCPUs (AMD EPYC).", "Together these used 2.5 vCPU-hours."]}}